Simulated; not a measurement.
{"defect": "a dangling bond on N, backed by three Si", "passivant": "H", "place": "5.1 Å into the amorphous Si₃N₄ from interface 1, Si(111) under Si₃N₄", "stack": "Si₃N₄ on Si(111)", "series": ["one dangling bond's passivants (at H134, a dangling bond on N, backed by three Si) in a stack of Si₃N₄ on Si(111), by the passivant", "H on the dangling bonds in a stack of Si₃N₄ on Si(111)"], "model": "The clean cell has 280 atoms and is 11.5 × 13.3 Å in the plane. It repeats 15 Å of Si and 12 Å of amorphous Si₃N₄, with no vacuum. In the plane the Si has r²SCAN's lattice constant (a = 5.444 Å). The film is one small network of about 2.8 g/cm³, which stands in for the glass. 15% of its atoms are H, which its band edges and permittivity leave out. The channel's atoms with one, two and three bonds to N number 11, 0 and 0 at interface 1, and 11, 0 and 0 at interface 2. The cell has one twofold N atom and one fourfold N atom. The cell is one of 48 networks that were annealed by switching bonds under a model of springs, with 25 H atoms on chosen sorts of site. The learned potential PET-MAD relaxed the lowest, and r²SCAN chose among eight for a low energy, a clean gap, a small field in the channel and a usual density. The cell was aged until 47 anneals and pushes with PET-MAD proposed nothing that r²SCAN put 0.01 eV lower. r²SCAN then relaxed its atoms and its period. A real interface has many local structures, and this is only one.", "method": "Plane-wave PAW DFT in our DFT code, with waves that fade out about a cutoff of 510 eV and end at 561, the one k-point (¼, ¼, ¼) and 0.01 eV of Gaussian smearing. The meta-GGA r²SCAN and the screened hybrid HSE06 each relaxed all the atoms, at a fixed lattice. The learned potential PET-MAD, which knows no charge, relaxed 12 starts of the bare defect and 13 with the passivant, and proposed their forms. Rough neutral single points, and then the relaxed states' orbitals, suggested which charges could be stable with the Fermi level between about -1.5 and 2.7 eV on HSE06's scale below. No charge past ±4 was tried, nor past ±2 in a cell that differs from the clean one only by an O atom or an added H. r²SCAN relaxed the likeliest forms, and any that were built by rule, with the charge 0 or −1 when bare and 0 with the passivant. In each charge that the passivated one held, it also relaxed any new form among the lowest two that another learned potential found from those forms and 32 or more distortions. HSE06 relaxed the lowest of them, and further starts. Each charge's lowest state was then solved again with a free spin and a search for lower electronic states. A charge counts only if it stays at the defect, and its periodic images are removed by this study's own solution of Komsa and Pasquarello's model for layered dielectrics. The single points are only of the charges that HSE06 holds. So small a cell can't show a shallow level. A layer's band edges are calculated apart, in the same functional on a k-mesh, and lined up by the potential at its inner atoms. They are the bulk material's, and lack a thin layer's confinement, though a monolayer's are those of the lone sheet. A crystal's have r²SCAN's shift from spin–orbit coupling, which nothing else has, and a glass's lie in the tails of its bands. No energy has vibrations or temperature.", "known_errors": "Against 10 measured activation energies of H₂'s reaction with dangling bonds and of the H's loss, with zero-point terms, HSE06 was 0.35 eV off on average (16% of their size). That missed our marks, but beat predicting no change between like cases. The others' mean misses were: HISS 0.36 eV (17%), r²SCAN 0.39 eV (18%). At the Si and Ge of a channel, its barriers counted from H₂ in the gas were on average 0.33 eV too low (21%), and its energies to free an H atom 0.48 eV too high (18%). Some of the measured barriers count from H₂ dissolved in the oxide, which could move that first error by 0.1 eV (6%) either way. Those are all in Si, SiGe, SiC or SiO₂, and no other material's, passivant's or step's energy was checked. r²SCAN's anharmonic X–H stretches were on average 2.6% from 12 measured ones, some of them on free surfaces. That failed our check, as it did no better between like cases than predicting no change. Against 10 measured levels of dangling bonds at Si and SiC under SiO₂, HSE06 was 0.58 eV off on average (28% of the gap). That failed our check, as it did no better between like cases than predicting no change. On Si its +1/0 levels were on average 0.31 eV too low (28%), and its 0/−1 levels 0.13 eV too high (12%). On SiC those of a C adatom over a second-layer C, which may not be the measured centre, were 2.01 eV too high (62%). Against 46 measured levels of main-group defects in bulk crystals, placed in the middle of such stacks' channels, HSE06 gave a value for 43, and was 0.13 eV off on average (7% of the gap). That missed our marks, but beat predicting no change between like cases. Against 24 measured levels of transition metals placed likewise, HSE06 was 0.18 eV off on average (13% of the gap). That passed our check. Against 9 measured levels in insulators, which are less surely assigned, HSE06 gave a value for 7, and was 0.54 eV off on average (8% of the insulator's calculated gap), mostly too low. That missed our marks, but beat predicting no change between like cases. Against 36 measured valence offsets at insulators, HSE06 was 0.73 eV off on average (36% of their size), mostly too low. That missed our marks, but beat predicting no change between like cases. HSE06's isotropic hyperfine couplings were a median of 22% from 9 measured ones. That missed our marks, but beat predicting no change between like cases. This stack's HSE06 barrier for holes from Si into amorphous Si₃N₄, as a mean over its interfaces, is 0.50 eV (26%) under the median of 5 laboratories' measurements. This stack's HSE06 barrier for electrons from the valence edge of Si into amorphous Si₃N₄, as a mean over its interfaces, is 0.13 eV (4%) under one laboratory's measurement. At the nitride's K centre (a dangling bond on Si with three N behind it), HSE06 had the neutral's spin on that Si, as measured, at 6 of 6 sites, and the measured negative U at 2 of 6 sites (with no value at 1). The mean of its two levels was 1.22 eV too low (27% of the gap). This is no independent check. A 4×4 k-mesh moved r²SCAN's formation energies of seven defects by up to 0.03 eV (about 1%) in a stack on Si that is 12 Å wide, and a Si vacancy's by 0.18 eV (about 5%) in one of 11 Å. The search for forms had one round unless the method says two, and it can miss a lower one, above all in a glass. After one round, a harder search put some charge over 0.1 eV lower in r²SCAN in 18 of 70 random defects, by 0.55 eV on average (19% of those formation energies) and up to 1.3. After two, a third round did so in 8 of 50 others, by 0.47 eV on average (23% of those formation energies) and up to 1.0. A state with fewer than two unpaired electrons had our DFT code's light search for lower electronic states, and its standard one lowered none of 180 such states. In 139 defects, VASP's r²SCAN levels on the same structures differed by 0.02 eV on average (0.8% of the first layer's HSE06 gap). In 73 cases drawn at random, a wider search from another seed found a passivated form over 0.1 eV lower in r²SCAN for 21, by up to 3.44 eV (74% of its binding energy). In 69 cases, VASP's r²SCAN binding energy on the same structures differed by 0.03 eV on average (0.5%).", "notes": ["The passivated site is the clean stack's own, which was built round this H.", "In each charge the search preferred forms in which the passivant stays as a cap on that atom. One with other bonds can be lower.", "The lone interstitial: In HSE06's charge +1 it brings the new bond N265–H281. In HSE06's charge −1 it brings the new bond Si188–H281.", "Bare: None of the other charges that were tried gave HSE06 a deep level in that range. This cell can't show a shallow level.", "Bare: The defect may have further levels in its own layer's wider gap, since a charge whose orbital lies in the bands of Si can't be kept on it here.", "With the passivant: No other charge was run, as no form had an orbital at the defect that could take one in that range. This cell can't show a shallow level.", "With the passivant: The defect may have further levels in its own layer's wider gap, since a charge whose orbital lies in the bands of Si can't be kept on it here.", "The interstitial H that some binding energies count from isn't at the named place in every charge. In HSE06 its charge −1 lies 3.0 Å into the amorphous Si₃N₄."], "conventions": "Edges, levels and orbitals count from each functional's own valence edge of Si, where that layer comes nearest to the bare defect, though a lone interstitial inside that layer counts from the edge at its own place. A built-in field makes that edge vary with depth, which moves any energy that changes the charge. A binding energy is what it takes to remove the passivant, and a reaction energy is negative where passivation gives energy off. An energy at an edge or at mid-gap has the Fermi level there in Si, and each defect in its lowest held charge. Atoms keep their numbers in the clean stack, added ones follow those, and z runs across the layers. Each near atom is at its periodic image nearest the defect, so a bond may cross the cell's edge. An IAO charge is an atom's charge in our DFT code's intrinsic atomic orbitals.", "band_edges_eV": {"HSE06": {"Si": {"valence": 0.0, "conduction": 1.13}, "amorphous Si₃N₄": {"valence": -1.46, "conduction": 2.98}}, "HISS": {"Si": {"valence": 0.0, "conduction": 1.41}, "amorphous Si₃N₄": {"valence": -1.75, "conduction": 3.52}}, "TASK": {"Si": {"valence": 0.0, "conduction": 1.0}, "amorphous Si₃N₄": {"valence": -1.36, "conduction": 3.16}}, "r²SCAN": {"Si": {"valence": 0.0, "conduction": 0.76}, "amorphous Si₃N₄": {"valence": -1.12, "conduction": 2.43}}, "G₀W₀ from HSE06, in the bulk crystal, on HSE06's scale, with no like correction to the defect's levels": {"known_error": "G₀W₀'s edges aren't shown to be better than the hybrids'. It has no vertex terms or vibrations, its gap of Si is 1.41 eV, or 26% over the 1.12 measured at room temperature, and a start from r²SCAN made seven crystals' gaps 6 to 15% narrower.", "Si": {"valence": -0.55, "conduction": 0.86}}}, "binding_energy_eV": {"against a free H atom": {"at the valence edge": {"HSE06": 3.46, "HISS": 3.68, "r²SCAN": 3.18}, "at mid-gap": {"HSE06": 2.9, "HISS": 2.97, "r²SCAN": 2.8}, "at the conduction edge": {"HSE06": 2.34, "HISS": 2.27, "r²SCAN": 2.42}}, "against interstitial H, as found at one place 5.4 Å into the amorphous Si₃N₄": {"at the valence edge, where HSE06 gives that the charge +1": {"HSE06": 1.27, "r²SCAN": 1.25}, "at mid-gap, where HSE06 gives that the charge +1": {"HSE06": 1.27, "r²SCAN": 1.25}, "at the conduction edge, where HSE06 gives that the charge −1": {"HSE06": 0.92, "r²SCAN": 1.01}}}, "reaction_energy_at_mid-gap_eV": {"exchanging atoms with H₂ molecules": {"HSE06": -0.63, "HISS": -0.71, "r²SCAN": -0.46}}, "effect on the gap of Si": {"bare, it has the charge −1 across the gap, as a fixed charge or an ionised acceptor; with the passivant, it is neutral across the gap": ["HSE06", "HISS", "r²SCAN"]}, "lowest_held_charges_as_the_Fermi_level_rises_through_that_gap": {"bare": {"HSE06": ["−1"], "HISS": ["−1"], "TASK": ["−1"], "r²SCAN": ["−1"]}, "passivated": {"HSE06": ["0"], "HISS": ["0"], "r²SCAN": ["0"]}}, "charge_transition_levels_eV": {"bare": "No deep level was found.", "passivated": "No deep level was found."}, "agreement_of_the_functionals": {"spread_of_the_binding_energy_at_mid-gap": "0.17 eV, or 6% of HSE06's binding energy", "all_give_the_reaction_with_the_elements_one_sign": true, "all_give_one_effect_on_the_gap": true}, "bare_at_mid-gap_in_HSE06": [{"charge": "−1", "net_spin_moment_mu_B": 0, "atoms": [{"atom": "N133", "bonds_angstrom": {"Si123": 1.718, "Si204": 1.773, "Si207": 1.787}, "bond_angles_degrees": [82.4, 107.3, 123.1], "iao_charge": -1.11, "iao_charge_in_the_clean_stack": -0.91}], "largest_move_of_a_host_atom_angstrom": {"within 5 Å": 0.18, "beyond": 0.06}, "included_correction_for_periodic_images_eV": 0.12}], "passivated_in_HSE06": [{"charge": "0", "net_spin_moment_mu_B": 0, "atoms": [{"atom": "N133", "bonds_angstrom": {"H134": 1.024, "Si123": 1.818, "Si204": 1.875, "Si207": 1.883}, "bond_angles_degrees": [80.6, 105.1, 110.8, 114.1, 117.6, 122.3], "iao_charge": -0.91, "iao_charge_in_the_clean_stack": -0.91}, {"atom": "H134", "bonds_angstrom": {"N133": 1.024}, "iao_charge": 0.32, "iao_charge_in_the_clean_stack": 0.32}], "distances_across_the_defect_angstrom": {"N133–H134": 1.02}, "largest_move_of_a_host_atom_angstrom": {"within 5 Å": 0.0, "beyond": 0.0}, "included_correction_for_periodic_images_eV": 0.0, "near_atoms_angstrom": {"N133": [-0.3, -0.05, -0.41], "H134": [0.3, 0.05, 0.41], "Si123": [0.49, -0.39, -2.01], "Si204": [-1.95, -0.82, 0.07], "Si207": [-1.43, 1.42, -0.72], "N274": [0.83, 0.86, 2.35], "N279": [-1.58, 2.1, 0.81], "N234": [1.57, 2.32, -0.4], "N243": [-2.65, 0.28, -1.03], "N245": [-2.24, -0.48, 1.74], "H124": [-0.59, 0.06, -2.87], "Si193": [1.43, 2.27, 1.38], "N163": [0.78, -2.02, -2.25], "H164": [1.26, -2.46, -1.47], "N260": [2.06, 0.32, -2.36], "N258": [-2.17, -2.42, -0.11], "N275": [-0.93, 2.53, -1.87], "N240": [1.93, -1.63, 2.12], "Si173": [1.7, -0.36, 3.25]}}], "hydrogen's_vibrations_in_r²SCAN": {"charge": "0", "stretches_with_only_that_bond's_atoms_moving_per_cm": [{"bond": "N133–H134", "length_angstrom": 1.026, "with_H": {"harmonic": 3312, "anharmonic_fundamental": 3120}, "with_D": {"harmonic": 2420, "anharmonic_fundamental": 2318}}], "harmonic_modes_of_its_H_with_all_other_atoms_held_per_cm": [986, 1101, 3206], "their_zero_point_energy_eV": {"H": 0.328, "D": 0.232}}, "run_times": ["r²SCAN relaxation in our DFT code, 26 runs (279 to 281 atoms): 68 to 490 s each on 16 vCPUs (AMD EPYC, Intel Xeon, Intel Xeon 6975P-C).", "search of the defect's forms with the learned potential PET-MAD, 4 runs (279 to 281 atoms): 263 to 651 s each on 16 vCPUs (AMD EPYC, Intel Xeon).", "r²SCAN single point with a search for lower states in our DFT code, 5 runs (279 to 281 atoms): 126 to 605 s each on 16 vCPUs (AMD EPYC, Intel Xeon).", "r²SCAN rough single points on the proposed forms in our DFT code, 8 runs (279 to 281 atoms): 57 to 211 s each on 16 vCPUs (AMD EPYC, Intel Xeon).", "HSE06 relaxation in our DFT code, 8 runs (279 to 281 atoms): 313 to 1,099 s each on 16 vCPUs (AMD EPYC, Intel Xeon).", "HSE06 single point with a search for lower states in our DFT code, 2 runs (279 to 280 atoms): 30 to 31 s each on one H200.", "HISS single point with a search for lower states in our DFT code, 2 runs (279 to 280 atoms): 46 to 64 s each on one H200.", "TASK single point with a search for lower states in our DFT code, 2 runs (279 to 280 atoms): 109 to 195 s each on 16 vCPUs (AMD EPYC, Intel Xeon).", "relaxations with a learned potential, and not DFT, 5 runs (280 to 281 atoms): 7 to 13 s each on one shared H100.", "HSE06 single point with a search for lower states in our DFT code (280 atoms): 790 s on 32 vCPUs (AMD EPYC).", "HISS single point with a search for lower states in our DFT code (280 atoms): 495 s on 32 vCPUs (AMD EPYC).", "r²SCAN displacements of hydrogen in our DFT code (280 atoms): 1,133 s on 16 vCPUs (Intel Xeon).", "HSE06 single point with a search for lower states in our DFT code, 2 runs (281 atoms): 32 to 38 s each on one H100."]}